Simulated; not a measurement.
{"formula": "U2V2O11", "space_group": "P2_1/c", "property": "spin–orbit splittings at the band edges", "method": {"name": "r²SCAN with spin–orbit coupling", "program": "dft", "known_error": "In our tests on 11 semiconductors with no atom heavier than tellurium, r²SCAN's split-off energies were typically 5% under the measured ones (in Carrier and Wei, arXiv:cond-mat/0403409), while its gaps are usually too narrow, and its spin splittings have had only one test against measurement (Sakano et al., arXiv:1205.3005)."}, "notes": ["The bands, and so the gap, were made self-consistent with spin–orbit coupling, with no atom moved.", "The crystal has an inversion, which with time reversal keeps every level twofold, so no band's spins are split.", "Coordinates of k are in the reciprocal axes of the conventional cell.", "The remaining notes are on the crystal's structure and ground state.", "Where empty 5f levels set the gap, that in r²SCAN can be far narrower than a hybrid functional's, and we haven't tested it against measurement.", "With spin–orbit coupling a gap in r²SCAN is usually too narrow, so it needn't be nearer the real one than the gap without."], "values": {"r²SCAN_gap_without_the_coupling_eV": 2.48, "r²SCAN_gap_with_the_coupling_eV": 2.13, "valence_top_at": "zone-boundary point k = (0.5, 0, 0)", "conduction_bottom_at": "zone-boundary point k = (0.5, 0, 0)", "valence_spin_splitting_meV": 0, "valence_spin_splitting_coefficient_α_eV_Å": 0, "conduction_spin_splitting_meV": 0, "conduction_spin_splitting_coefficient_α_eV_Å": 0}, "structure": {"cell": {"a": 5.798, "b": 13.143, "c": 7.309, "beta": 119.81}, "sites": [["U", "4e", 0.3362, 0.1767, 0.6704], ["V", "4e", 0.2939, 0.0717, 0.1485], ["O", "2a", 0, 0, 0], ["O", "4e", -0.0043, 0.1478, 0.5498], ["O", "4e", 0.2881, 0.153, 0.3273], ["O", "4e", 0.3335, 0.1578, 0.9926], ["O", "4e", 0.3181, 0.6968, 0.7023], ["O", "4e", 0.4487, 0.0081, 0.7357]], "relaxed_in": "r²SCAN", "starting_structure": "a calculated one from the Materials Project"}, "ground_state": {"method": "r²SCAN", "program": "dft", "energy_above_hull_meV_per_atom": 12, "magnetic_order": "none"}, "notes_on_the_results": {"notes": ["Without the coupling, the conduction edge at the zone-boundary point k = (0.5, 0, 0) has three levels within 202 meV. With it, the second pair of levels there lies 193 meV higher than the first, and the third 258 meV higher. The closest fit to one threefold level has a split-off energy of 132 meV. That doesn't count as a value, since they may be unrelated f levels of U.", "Without the coupling, the valence edge isn't a threefold level that lies clear of the other bands, so it gets no split-off energy."]}, "run_times": {"this_property": ["r²SCAN+SOC single point with band energies (30 atoms, 20 k-points, with a search for the band edges over many further k-points): 26 min on 16 vCPUs (AMD EPYC)."]}}